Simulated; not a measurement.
{"formula": "Cu4SnP10", "space_group": "R3m", "property": "point defect", "of": {"defect": "S on P's site", "site": ["P", "9b", 0.1631, 0.8369, 0.832]}, "method": {"name": "HSE06 supercell at one k-point, with the atoms held where r²SCAN left them after a search in PBEsol, and corrected for its size", "program": "VASP 6.6.1, with our DFT code for the band gap and the permittivities, and pydefect 0.10.1 for the correction", "known_error": "Twenty donors' levels were 0.13 eV from measured ones on average, but the eight deeper than 0.1 eV were 0.3 off and the worst 1.2."}, "notes": ["Only the nearest neighbours are listed, so longer bonds may be left out.", "A shallow level's depth isn't the hybrid's own, since the model takes its mass and permittivity from the study in r²SCAN."], "caution": "Some of these results are doubtful; see the notes after them.", "structure": {"cell": {"a": 7.276, "c": 17.762}, "sites": [["Cu", "3a", 0, 0, 0], ["Cu", "9b", 0.1632, 0.8368, 0.2067], ["Sn", "3a", 0, 0, 0.4279], ["P", "3a", 0, 0, 0.873], ["P", "9b", 0.1631, 0.8369, 0.832], ["P", "9b", 0.1647, 0.8353, 0.7092], ["P", "9b", 0.1713, 0.8287, 0.3326]], "relaxed_in": "r²SCAN", "starting_structure": "a calculated one from the Materials Project"}, "values": {"host_band_gap_eV": 1.04, "stable_charges": [1, 0], "transition_levels": [{"charges": "+1/0", "above_valence_band_eV": 1.03, "below_conduction_band_eV": 0.01, "kind": "shallow donor"}]}, "ground_state": {"method": "r²SCAN", "program": "our DFT code", "energy_above_hull_meV_per_atom": 0, "magnetic_order": "none"}, "notes_on_the_results": {"notes": ["Charges from +1 to −1 were calculated, in a supercell of 60 atoms whose images lie 10.3 Å apart. There, at one mean-value k-point, away from Γ, VASP relaxed 13 defect structures with PBEsol, and then, with r²SCAN, the best at each charge that the defect held. A relaxation stops, often at its first step in the second functional, once it is predicted to gain under 4 meV more in the first or 8 meV in the second, and that gain is counted. One that runs out of steps may have up to 50 meV left. The size correction (after Kumagai and Oba) uses a static permittivity of 15.1 to 16.4 by axis. Of three sites it is on the one that is lowest at a charge of +1, by 0.11 and 0.46 eV in PBEsol. Its other charges were started only there, and on another site its levels may differ. Of the four sites that P has, only three were calculated.", "VASP then ran HSE06 on two of the defect's structures and on the perfect cell, with the atoms held. Those are the states that were stable in r²SCAN or might become so, and the hybrid hasn't tested any other charge. The valence-band top is the perfect cell's highest level, moved by r²SCAN's step from its k-point to the true top, and the gap of 1.0 eV is HSE06's by our DFT code. These values leave out spin–orbit coupling, which hardly changes the ground state's gap.", "As the Fermi level rises through the gap, the defect's charge goes from +1 to 0. (+1/0) is shallow: no deeper state of its electron was found, and a hydrogen-like model with a calculated band mass of 0.22 free-electron masses binds it by roughly 0.012 eV. No negative state was found to be stable in the gap.", "Counting from the valence-band top, the study from r²SCAN's energies, in the same gap, has (+1/0) shallow, about 0.012 eV from the conduction-band bottom by a hydrogen-like model.", "At a charge of +1, it has 2 P at 2.21 Å and 2 Cu at 2.28 Å, where P had 2 P at 2.18 Å and 2 Cu at 2.23 Å.", "In HSE06 some of the charge is in a band at a charge of 0, so that state is left out.", "These further numbers aren't settled. A state at a charge of 0 isn't counted, since some of the charge is in a band. If it is counted, then by HSE06's own states, at +1 and 0, (+1/0) lies 0.34 eV inside the conduction band. The energy of so spread an electron depends on the cell. At its one k-point, the perfect crystal's lowest empty level lies 0.63 eV above the conduction-band bottom, and the electron gains up to 0.12 eV by exchange with itself.", "The remaining notes are on the crystal's structure and ground state.", "At its size, the gap in r²SCAN is typically 20 to 40% too narrow, by our tests, and can be under half the real one."]}, "run_times": {"this_property": ["Our DFT code, r²SCAN single point (15 atoms, 50 k-points): 9 s on 4 vCPUs (Intel Xeon Platinum 8488C).", "Our DFT code, HSE06 single point with band energies (15 atoms, 4×4×4 k-mesh, bands at 2 k-points): 75 s on 16 vCPUs (AMD EPYC).", "Our DFT code, r²SCAN single point with band energies (15 atoms, 4×4×4 k-mesh, bands at 4 k-points): 8 s on 4 vCPUs (AMD EPYC).", "Our DFT code, r²SCAN DFPT Γ-point phonons, permittivity and Born charges with their ground state (15 atoms, 108 k-points, 6×6×6 k-mesh for the density and further k-points of its own for the field's response): 2.6 min on 16 vCPUs (AMD EPYC).", "pydefect, finite-size charge corrections, 13 runs: 2 to 3 s each on 4 vCPUs, summing to 32 s.", "Its runs, timed or not, include those on the perfect crystal, and the semilocal search for the defect's structures."]}}